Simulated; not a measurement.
{"formula": "LaAu5Ga3", "space_group": "Cmcm", "property": "Mössbauer parameters", "of": {"nucleus": "197Au"}, "method": {"name": "r²SCAN", "program": "dft", "known_error": "Those of linear gold(I) were 11 to 38% too small, and those of square-planar gold(III) up to 1.9 mm/s off, most of all where the measured one is near zero."}, "notes": ["Spin–orbit coupling is left out, which can move the gradients at and beside Au. In our tests it moved some heavy elements' by next to nothing, and Bi's in Bi₂Se₃ by over half.", "The line was fitted to shifts from −1.47 to +2.45 mm/s, so one outside that range may be further off."], "structure": {"cell": {"a": 3.994, "b": 13.31, "c": 13.697}, "sites": [["La", "4c", 0, 0.1783, 0.25], ["Au", "4a", 0, 0, 0], ["Au", "8f", 0, 0.1979, 0.5983], ["Au", "8f", 0, 0.5073, 0.6507], ["Ga", "4c", 0, 0.9088, 0.25], ["Ga", "8f", 0, 0.3666, 0.5198]], "relaxed_in": "r²SCAN", "starting_structure": "a calculated one from the Alexandria database"}, "values": {"sites": {"Au1": {"isomer_shift_mm_per_s": null, "quadrupole_splitting_mm_per_s": -0.5, "Vzz_1e21_V_per_m2": -4.71, "asymmetry": 0.19, "Vzz_axis": "towards a neighbouring Au"}, "Au2": {"isomer_shift_mm_per_s": null, "quadrupole_splitting_mm_per_s": 1.49, "Vzz_1e21_V_per_m2": 13.3, "asymmetry": 0.61, "Vzz_axis": "along a"}, "Au3": {"isomer_shift_mm_per_s": null, "quadrupole_splitting_mm_per_s": -1.78, "Vzz_1e21_V_per_m2": -16.6, "asymmetry": 0.28, "Vzz_axis": "towards a neighbouring Au"}}}, "ground_state": {"method": "r²SCAN", "program": "dft", "energy_above_hull_meV_per_atom": 50, "magnetic_order": "none"}, "notes_on_the_results": {"notes": ["The parameters are for atoms at rest. Velocities are for the γ ray of 77.3 keV. The splitting has the sign of eQVzz, for the ground level's tabulated quadrupole moment Q of +547 mb (Stone, IAEA, INDC(NDS)-0833, 2021). A site's number counts its element's sites in the structure's order.", "At Au1 the isomer shift comes out as +1.32 mm/s.", "At Au2 the isomer shift comes out as +4.82 mm/s.", "At Au3 the isomer shift comes out as +2.66 mm/s.", "By Löwdin's projections in the DFT code, Au1's d orbitals hold 9.63 electrons, and dxy + dx²−y² − (dxz + dyz)/2 − dz² is −0.01, with z along the axis of Vzz; Au2's d orbitals hold 9.59 electrons, and dxy + dx²−y² − (dxz + dyz)/2 − dz² is −0.05, with z along the axis of Vzz; Au3's d orbitals hold 9.62 electrons, and dxy + dx²−y² − (dxz + dyz)/2 − dz² is +0.04, with z along the axis of Vzz. These counts move charge from anions to cations, so they compare only between sites with like neighbours, and to about 0.03 electron. A positive imbalance makes Vzz more positive, but uneven p orbitals, which aren't counted, often outweigh it.", "The isomer shift is against a source in Pt, from the density at the nucleus by a straight line that is fitted to the measured shifts of 12 sites. It misses those by nearly a fifth of their range, so the shift isn't given as a value."]}, "run_times": {"this_property": ["r²SCAN single point with electric field gradients (18 atoms, 576 k-points): 1.8 min on 16 vCPUs (Intel Xeon).", "r²SCAN single point with electric field gradients on a coarser k-mesh as a check (18 atoms, 324 k-points): 2.3 min on 4 vCPUs (Intel Xeon).", "r²SCAN single point (18 atoms, 324 k-points): 65 s on 16 vCPUs (Intel Xeon).", "Together these used 56 vCPU-minutes."]}}